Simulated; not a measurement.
{"formula": "Ba2Zn4InGa3", "space_group": "P-4m2", "property": "relaxed structure and formation energy", "method": {"name": "r²SCAN", "program": "dft", "known_error": "On alloys and other crystals with few anions or none in our tests, it missed measured formation enthalpies by 0.05 eV per atom and volumes by 1.5% on average. Its competing phases and elements may have used any of our builds. Put on one zero, their energies agreed within 0.13 meV per atom in nine of ten, but about one magnetic run in fifty ended in another state."}, "notes": ["A learned potential took the relaxation's first steps, and DFT finished it. No distortion of lower symmetry was looked for, except any that an order of spins or orbitals brings, so the crystal may be unstable against one.", "The hull is built from a list of measured and predicted phases of these elements, in the same method. Most of those were relaxed by a learned potential and then loosely by DFT, which in a few left the potential's cell as it was.", "The states at the Fermi level are averaged over about 0.1 eV.", "A label such as Zn1 counts that element's sites, in the structure's order.", "Our list of phases has no other structure of this formula, so none was compared."], "structure": {"cell": {"a": 4.525, "c": 11.118}, "sites": [["Ba", "2g", 0, 0.5, 0.2413], ["Zn", "1a", 0, 0, 0], ["Zn", "1b", 0.5, 0.5, 0], ["Zn", "2g", 0, 0.5, 0.6402], ["In", "1c", 0.5, 0.5, 0.5], ["Ga", "1d", 0, 0, 0.5], ["Ga", "2g", 0, 0.5, 0.8782]], "relaxed_in": "r²SCAN", "before_relaxation": {"source": "a calculated one from the Alexandria database", "space_group": "P-4m2", "cell": {"a": 4.595, "c": 11.169}, "sites": [["Ba", "2g", 0, 0.5, 0.241], ["Zn", "1a", 0, 0, 0], ["Zn", "1b", 0.5, 0.5, 0], ["Zn", "2g", 0, 0.5, 0.6408], ["In", "1c", 0.5, 0.5, 0.5], ["Ga", "1d", 0, 0, 0.5], ["Ga", "2g", 0, 0.5, 0.8783]]}}, "values": {"formation_energy_eV_per_atom": -0.38, "energy_above_hull_meV_per_atom": 43, "cohesive_energy_eV_per_atom": 2.47, "band_gap_eV": 0.0, "states_at_fermi_level_per_eV_per_atom": 0.44, "unenhanced_sommerfeld_coefficient_mJ_per_K2_per_mol_of_atoms": 1.03, "density_g_per_cm3": 6.27, "volume_Å3_per_atom": 22.77, "magnetic_order": "none", "dimensions_of_bonding": 3, "is_polar": false, "nearest_neighbours_Å": {"Zn–Ga": 2.64, "Zn–In": 2.75, "Ba–Zn": 3.46}, "neighbours": {"Ba": "8 Zn (4 at 3.46 and 4 at 3.51 Å), 6 Ga (4 at 3.46 and 2 at 3.66 Å) and 2 In at 3.66 Å", "Zn1 and Zn2": "4 Ga at 2.64 Å, 4 Zn at 3.20 Å and 4 Ba at 3.51 Å", "Zn3": "3 Ga (1 at 2.65 and 2 at 2.75 Å), 2 In at 2.75 Å and 4 Ba at 3.46 Å", "In": "4 Zn at 2.75 Å, 4 Ga at 3.20 Å and 4 Ba at 3.66 Å [distorted cuboctahedron]", "Ga1": "4 Zn at 2.75 Å, 4 In at 3.20 Å and 4 Ba at 3.66 Å [distorted cuboctahedron]", "Ga2": "5 Zn (4 at 2.64 and 1 at 2.65 Å) and 4 Ba at 3.46 Å"}, "lowest_mixture_of_other_formulas": [{"formula": "BaZn13", "space_group": "Fm-3c", "share_of_atoms": 0.431, "formation_energy_eV_per_atom": -0.216, "structure_is_from": "the Materials Project"}, {"formula": "BaGa2", "space_group": "P6/mmm", "share_of_atoms": 0.265, "formation_energy_eV_per_atom": -0.577, "structure_is_from": "the Materials Project"}, {"formula": "BaGa4", "space_group": "I4/mmm", "share_of_atoms": 0.154, "formation_energy_eV_per_atom": -0.509, "structure_is_from": "the Materials Project"}, {"formula": "BaIn2", "space_group": "Imma", "share_of_atoms": 0.15, "formation_energy_eV_per_atom": -0.655, "structure_is_from": "the Materials Project"}], "energy_above_that_mixture_meV_per_atom": 43}, "notes_on_the_results": {"notes": ["The formation energy is relative to bcc Ba, hcp Zn, tetragonal In and α-Ga.", "No lower state came from starting with parallel or opposed spins."]}, "run_times": {"relaxation_and_ground_state": ["The learned potential PET-MAD, first guess at the structure, which DFT may not use (10 atoms): 11 s on 4 vCPUs (AMD EPYC).", "r²SCAN single point, 8 runs (10 atoms): from 11 s (144 k-points, light settings) to 27 s (144 k-points, spin-polarised, light settings) on 4 vCPUs (AMD EPYC), summing to 2.5 min.", "r²SCAN single point, 3 runs (20 atoms, 72 k-points, spin-polarised, light settings): 13 to 22 s each on 16 vCPUs (AMD EPYC), summing to 49 s.", "r²SCAN relaxation (10 atoms, 192 k-points, 5 steps): 10 s on 16 vCPUs (AMD EPYC).", "r²SCAN single point with band energies (10 atoms, 196 k-points, bands at 121 k-points): 14 s on 16 vCPUs (AMD EPYC).", "Together these used 30 vCPU-minutes."]}}